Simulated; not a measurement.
{"defect": "a vacancy of O", "passivant": "2 F", "place": "0.5 Å into the amorphous InGaZnO₄ from interface 2, amorphous InGaZnO₄ over amorphous SiO₂", "stack": "amorphous SiO₂ on amorphous InGaZnO₄ (model 2)", "series": ["the passivants of one O vacancy (at O101, a vacancy of O) in a stack of amorphous SiO₂ on amorphous InGaZnO₄ (model 2), by the passivant", "2 F at the O vacancy of amorphous SiO₂ in a stack of amorphous SiO₂ on amorphous InGaZnO₄ (model 2), by its depth at interface 2, amorphous InGaZnO₄ over amorphous SiO₂"], "model": "The clean cell has 245 atoms and is 11.0 × 11.0 Å in the plane. It repeats 14 Å of amorphous InGaZnO₄ and 13 Å of amorphous SiO₂, with no vacuum. The periodic stack has 14 Å of amorphous InGaZnO₄ and 13 Å of amorphous SiO₂, with two abrupt interfaces and no hydrogen. Both glasses were melted and quenched together, with walls to keep their cations from mixing, on the learned potential NEP89, and then annealed on the learned potential PET-MAD, while a restraint kept the layers from polarising along the normal. This one was chosen from 8 that r²SCAN relaxed, by their energies, gaps, built-in fields and odd coordinations. r²SCAN aged it by keeping whichever of 280 local disturbances lowered it, and relaxed its atoms and its period at a fixed area. It is one model of many possible local structures.", "method": "Plane-wave PAW DFT in our DFT code, with waves that fade out about a cutoff of 510 eV and end at 561, the one k-point (¼, ¼, ¼) and 0.01 eV of Gaussian smearing. The meta-GGA r²SCAN and the screened hybrid HSE06 each relaxed all the atoms, at a fixed lattice. The learned potential PET-MAD, which knows no charge, relaxed 46 starts of the bare defect and 56 with the passivant, and proposed their forms. Rough neutral single points, and then the relaxed states' orbitals, suggested which charges could be stable with the Fermi level between about -0.7 and 4.2 eV on HSE06's scale below. No charge past ±4 was tried, nor past ±2 in a cell that differs from the clean one only by an O atom or an added H. r²SCAN relaxed the likeliest forms, and any that were built by rule, with the charge +2, +1 or 0 when bare and +4, +3, +2, +1 or 0 with the passivant. In each charge that the bare defect or the passivated one held, it also relaxed any new form among the lowest two that another learned potential found from those forms and 32 or more distortions. For the bare and the passivated defect that search had two rounds, whose starts and forms are counted together, repeats included. The second had more and other distortions, and handed up to twice as many forms to r²SCAN. HSE06 relaxed the lowest of them, and further starts. Each charge's lowest state was then solved again with a free spin and a search for lower electronic states. A charge counts only if it stays at the defect, and its periodic images are removed by this study's own solution of Komsa and Pasquarello's model for layered dielectrics. The single points are only of the charges that HSE06 holds. So small a cell can't show a shallow level. A layer's band edges are calculated apart, in the same functional on a k-mesh, and lined up by the potential at its inner atoms. They are the bulk material's, and lack a thin layer's confinement, though a monolayer's are those of the lone sheet. A crystal's have r²SCAN's shift from spin–orbit coupling, which nothing else has, and a glass's lie in the tails of its bands. No energy has vibrations or temperature.", "known_errors": "Against 10 measured activation energies of H₂'s reaction with dangling bonds and of the H's loss, with zero-point terms, HSE06 was 0.35 eV off on average (16% of their size). That missed our marks, but beat predicting no change between like cases. The others' mean misses were: HISS 0.36 eV (17%), r²SCAN 0.39 eV (18%). At the Si and Ge of a channel, its barriers counted from H₂ in the gas were on average 0.33 eV too low (21%), and its energies to free an H atom 0.48 eV too high (18%). Some of the measured barriers count from H₂ dissolved in the oxide, which could move that first error by 0.1 eV (6%) either way. Those are all in Si, SiGe, SiC or SiO₂, and no other material's, passivant's or step's energy was checked. r²SCAN's anharmonic X–H stretches were on average 2.6% from 12 measured ones, some of them on free surfaces. That failed our check, as it did no better between like cases than predicting no change. Against 10 measured levels of dangling bonds at Si and SiC under SiO₂, HSE06 was 0.58 eV off on average (28% of the gap). That failed our check, as it did no better between like cases than predicting no change. On Si its +1/0 levels were on average 0.31 eV too low (28%), and its 0/−1 levels 0.13 eV too high (12%). On SiC those of a C adatom over a second-layer C, which may not be the measured centre, were 2.01 eV too high (62%). Against 46 measured levels of main-group defects in bulk crystals, placed in the middle of such stacks' channels, HSE06 gave a value for 43, and was 0.13 eV off on average (7% of the gap). That missed our marks, but beat predicting no change between like cases. Against 24 measured levels of transition metals placed likewise, HSE06 was 0.18 eV off on average (13% of the gap). That passed our check. Against 9 measured levels in insulators, which are less surely assigned, HSE06 gave a value for 7, and was 0.54 eV off on average (8% of the insulator's calculated gap), mostly too low. That missed our marks, but beat predicting no change between like cases. Against 36 measured valence offsets at insulators, HSE06 was 0.73 eV off on average (36% of their size), mostly too low. That missed our marks, but beat predicting no change between like cases. HSE06's isotropic hyperfine couplings were a median of 22% from 9 measured ones. That missed our marks, but beat predicting no change between like cases. This stack's HSE06 barrier for holes from amorphous InGaZnO₄ into amorphous SiO₂, as a mean over its interfaces, is 0.48 eV (30%) under one laboratory's measurement. A 4×4 k-mesh moved r²SCAN's formation energies of seven defects by up to 0.03 eV (about 1%) in a stack on Si that is 12 Å wide, and a Si vacancy's by 0.18 eV (about 5%) in one of 11 Å. The search for forms had one round unless the method says two, and it can miss a lower one, above all in a glass. After one round, a harder search put some charge over 0.1 eV lower in r²SCAN in 18 of 70 random defects, by 0.55 eV on average (19% of those formation energies) and up to 1.3. After two, a third round did so in 8 of 50 others, by 0.47 eV on average (23% of those formation energies) and up to 1.0. A state with fewer than two unpaired electrons had our DFT code's light search for lower electronic states, and its standard one lowered none of 180 such states. In 139 defects, VASP's r²SCAN levels on the same structures differed by 0.02 eV on average (0.8% of the first layer's HSE06 gap). In 73 cases drawn at random, a wider search from another seed found a passivated form over 0.1 eV lower in r²SCAN for 21, by up to 3.44 eV (74% of its binding energy). In 69 cases, VASP's r²SCAN binding energy on the same structures differed by 0.03 eV on average (0.5%).", "notes": ["The lone interstitial: In HSE06's charge 0 it brings the new bond Si155–F246. In HSE06's charge −1 it brings the new bond Si150–F246.", "Where a charge has rebonded, that goes into its binding and reaction energies too.", "Bare: In HSE06's charge +2 every held start rebonded, so that the defect left the site at which it was made, or spread into the glass. A level to a charge that stayed includes that rearrangement, which needn't be undone when the carrier returns.", "Bare: No vacancy was annealed. An ionic glass can close up around an ionised one, so charge +2 may reach lower forms, which would raise its levels. In two bulk cells of amorphous IGZO, anneals gained 0.5 to 0.9 eV, though much of that may have been the glass's own ageing.", "Bare: A level within about 1 eV of an edge of amorphous InGaZnO₄ may be that of a carrier which the glass traps by itself, beside the defect.", "Bare: At a level outside the gap of amorphous InGaZnO₄, one of the two charges would in time give its carrier to those bands. It stays at the defect here, since this thin cell's gap is wider or its own atoms hold it.", "With the passivant: Other charges were tried only in r²SCAN, which gave none that HSE06 took up. This cell can't show a shallow level.", "Bare: In HSE06's charge +2 the atoms that have moved or rebonded reach nearly or right across the cell, so that form may need its own periodic images. "], "conventions": "Edges, levels and orbitals count from each functional's own valence edge of amorphous InGaZnO₄, where that layer comes nearest to the bare defect, though a lone interstitial inside that layer counts from the edge at its own place. A built-in field makes that edge vary with depth, which moves any energy that changes the charge. A binding energy is what it takes to remove the passivant, and a reaction energy is negative where passivation gives energy off. An energy at an edge or at mid-gap has the Fermi level there in amorphous InGaZnO₄, and each defect in its lowest held charge. Atoms keep their numbers in the clean stack, added ones follow those, and z runs across the layers. Each near atom is at its periodic image nearest the defect, so a bond may cross the cell's edge. An IAO charge is an atom's charge in our DFT code's intrinsic atomic orbitals.", "band_edges_eV": {"HSE06": {"amorphous InGaZnO₄": {"valence": 0.0, "conduction": 2.62}, "amorphous SiO₂": {"valence": -0.73, "conduction": 6.74}}, "HISS": {"amorphous InGaZnO₄": {"valence": 0.0, "conduction": 3.55}, "amorphous SiO₂": {"valence": -0.87, "conduction": 7.67}}, "TASK": {"amorphous InGaZnO₄": {"valence": 0.0, "conduction": 2.47}, "amorphous SiO₂": {"valence": -0.93, "conduction": 7.56}}, "r²SCAN": {"amorphous InGaZnO₄": {"valence": 0.0, "conduction": 1.51}, "amorphous SiO₂": {"valence": -0.71, "conduction": 5.66}}}, "binding_energy_eV": {"against 2 free F atoms": {"with both in charge 0": {"HSE06": 10.03, "HISS": 10.33, "r²SCAN": 10.71}, "at the valence edge": {"HSE06": 3.73, "HISS": 2.98, "r²SCAN": 6.1}, "at mid-gap": {"HSE06": 6.35, "HISS": 6.54, "r²SCAN": 7.61}, "at the conduction edge": {"HSE06": 8.97, "HISS": 10.09, "r²SCAN": 9.12}}, "against 2 separate atoms of interstitial F, as found at one place 5.4 Å into the amorphous SiO₂": {"at the valence edge, where HSE06 gives that the charge 0": {"r²SCAN": 2.8}, "at mid-gap, where HSE06 gives that the charge 0": {"HSE06": 3.68, "r²SCAN": 4.31}, "at the conduction edge, where HSE06 gives that the charge −1": {"HSE06": 5.08, "r²SCAN": 5.19}}}, "reaction_energy_at_mid-gap_eV": {"exchanging atoms with F₂ molecules": {"HSE06": -4.8, "HISS": -5.24, "r²SCAN": -5.9}}, "effect on the gap of amorphous InGaZnO₄": {"bare, it has the charge +2 across the gap, as a fixed charge or an ionised donor; with the passivant, it is neutral across the gap": ["HSE06", "HISS", "r²SCAN"]}, "lowest_held_charges_as_the_Fermi_level_rises_through_that_gap": {"bare": {"HSE06": ["+2"], "HISS": ["+2"], "TASK": ["+2", "0"], "r²SCAN": ["+2"]}, "passivated": {"HSE06": ["0"], "HISS": ["0"], "r²SCAN": ["0"]}}, "charge_transition_levels_eV": {"bare": {"+2/+1, which are never the lowest together in HSE06": {"HSE06": 4.51, "HISS": 5.05, "TASK": 3.73, "r²SCAN": 3.5}, "+2/0": {"HSE06": 3.15, "HISS": 3.67, "TASK": 2.37, "r²SCAN": 2.31}, "+1/0, which are never the lowest together in HSE06": {"HSE06": 1.79, "HISS": 2.29, "r²SCAN": 1.12}}, "passivated": "No deep level was found."}, "agreement_of_the_functionals": {"spread_of_the_binding_energy_at_mid-gap": "1.26 eV, or 20% of HSE06's binding energy", "all_give_the_reaction_with_the_elements_one_sign": true, "all_give_one_effect_on_the_gap": true}, "bare_at_mid-gap_in_HSE06": [{"charge": "+2", "net_spin_moment_mu_B": 0, "atoms": [{"atom": "Si161", "bonds_angstrom": {"O201": 1.609, "O137": 1.632, "O100": 1.642, "O223": 1.649}, "bond_angles_degrees": [107.4, 107.6, 108.2, 109.7, 111.0, 112.8], "iao_charge": 1.78, "iao_charge_in_the_clean_stack": 1.76}, {"atom": "In31", "bonds_angstrom": {"O124": 2.099, "O227": 2.11, "O217": 2.124, "O68": 2.124, "O206": 2.361, "O196": 2.446}, "iao_charge": 1.23, "iao_charge_in_the_clean_stack": 1.27}, {"atom": "In39", "bonds_angstrom": {"O236": 2.05, "O70": 2.104, "O84": 2.126, "O231": 2.214, "O68": 2.233}, "iao_charge": 1.23, "iao_charge_in_the_clean_stack": 1.23}, {"atom": "O100", "bonds_angstrom": {"Si161": 1.642, "Si162": 1.645}, "bond_angles_degrees": [148.3], "iao_charge": -0.92, "iao_charge_in_the_clean_stack": -0.93}, {"atom": "Zn53", "bonds_angstrom": {"O135": 1.9, "O227": 2.002, "O73": 2.035, "O139": 2.264}, "bond_angles_degrees": [89.2, 93.7, 99.1, 109.3, 115.0, 141.4], "iao_charge": 1.54, "iao_charge_in_the_clean_stack": 1.53}, {"atom": "O68", "bonds_angstrom": {"Ga2": 1.959, "In31": 2.124, "In39": 2.233}, "bond_angles_degrees": [85.2, 123.4, 141.7], "iao_charge": -0.9, "iao_charge_in_the_clean_stack": -0.94}, {"atom": "Zn59", "bonds_angstrom": {"O71": 1.971, "O119": 1.981, "O86": 2.131, "O131": 2.252}, "bond_angles_degrees": [75.5, 109.1, 110.4, 112.8, 118.2, 126.3], "iao_charge": 1.53, "iao_charge_in_the_clean_stack": 1.53}, {"atom": "O109", "bonds_angstrom": {"Ga3": 1.868, "In25": 2.173, "In38": 2.185}, "bond_angles_degrees": [93.7, 122.1, 136.0], "iao_charge": -0.85, "iao_charge_in_the_clean_stack": -0.9}], "distances_across_the_defect_angstrom": {"In31–In39": 4.12, "Si161–In39": 4.2, "Si161–In31": 4.57}, "new_bonds_angstrom": {"In31–O196": 2.45, "In31–O206": 2.36, "In31–O227": 2.11, "Zn47–O70": 2.18, "Zn53–O139": 2.26, "Zn59–O131": 2.25, "O100–Si161": 1.64}, "broken_bonds_angstrom": {"In31–O100": 3.3, "Zn53–O68": 2.46, "Zn59–O109": 2.63}, "largest_move_of_a_host_atom_angstrom": {"within 5 Å": 2.03, "beyond": 1.37}, "included_correction_for_periodic_images_eV": 0.32}], "passivated_in_HSE06": [{"charge": "0", "net_spin_moment_mu_B": 0, "atoms": [{"atom": "F246", "bonds_angstrom": {"In39": 2.104, "In31": 2.238}, "bond_angles_degrees": [110.7], "iao_charge": -0.55}, {"atom": "F247", "bonds_angstrom": {"Si161": 1.578}, "iao_charge": -0.53}, {"atom": "Si161", "bonds_angstrom": {"F247": 1.578, "O201": 1.621, "O137": 1.624, "O223": 1.644}, "bond_angles_degrees": [101.7, 103.1, 103.2, 109.7, 117.0, 121.1], "iao_charge": 1.84, "iao_charge_in_the_clean_stack": 1.76}, {"atom": "In31", "bonds_angstrom": {"O100": 2.052, "O217": 2.123, "O68": 2.156, "O124": 2.161, "F246": 2.238}, "iao_charge": 1.28, "iao_charge_in_the_clean_stack": 1.27}, {"atom": "In39", "bonds_angstrom": {"O70": 2.07, "O236": 2.077, "F246": 2.104, "O84": 2.223, "O231": 2.238, "O68": 2.366}, "iao_charge": 1.26, "iao_charge_in_the_clean_stack": 1.23}], "distances_across_the_defect_angstrom": {"In31–In39": 3.57, "Si161–In39": 4.07, "Si161–In31": 4.12}, "new_bonds_angstrom": {"In31–F246": 2.24, "In39–F246": 2.1, "Si161–F247": 1.58}, "largest_move_of_a_host_atom_angstrom": {"within 5 Å": 1.27, "beyond": 0.62}, "included_correction_for_periodic_images_eV": 0.0, "near_atoms_angstrom": {"F246": [-0.17, 0.4, 0.92], "F247": [0.28, -0.51, -1.45], "Si161": [-0.98, -1.29, -0.92], "O137": [-0.31, -2.33, 0.13], "In31": [1.1, 2.09, 0.17], "O223": [-2.33, -0.49, -0.41], "O100": [0.22, 2.03, -1.68], "In39": [0.6, -0.37, 2.72], "O236": [2.16, -1.36, 1.77], "Zn42": [1.75, -2.6, 0.22], "O124": [2.9, 1.19, -0.61], "O68": [1.82, 1.57, 2.14], "O217": [-0.61, 3.22, 0.74], "O201": [-1.5, -2.1, -2.22], "Si162": [0.86, 2.15, -3.12], "O70": [-0.72, -1.82, 3.38], "O231": [-0.53, 1.3, 3.7], "In21": [-1.55, 2.83, 2.58], "O216": [2.25, 1.31, -3.23], "Si173": [-2.42, -1.49, -3.42], "O232": [-1.51, -0.67, -4.45], "O84": [1.86, 0.27, 4.43]}}], "higher_forms_with_the_passivant": {"charge 0": {"HSE06": [{"eV_higher": 0.09, "net_spin_moment_mu_B": 0, "new_bonds_angstrom": {"In31–O227": 2.35, "In39–F246": 2.17, "Si161–F246": 1.91, "Si161–F247": 1.62}}], "r²SCAN": [{"eV_higher": 0.11, "net_spin_moment_mu_B": 0, "new_bonds_angstrom": {"In31–O227": 2.34, "In39–F246": 2.26, "Si161–F246": 1.79, "Si161–F247": 1.71}}, {"eV_higher": 0.15, "net_spin_moment_mu_B": 0, "new_bonds_angstrom": {"In31–O227": 2.29, "In39–F246": 2.33, "Zn53–O92": 2.17, "Zn53–O139": 2.17, "Si161–F246": 1.75, "Si161–F247": 1.72}, "broken_bonds_angstrom": {"Zn53–O73": 3.28}}, {"eV_higher": 0.6, "net_spin_moment_mu_B": 0, "new_bonds_angstrom": {"In31–O227": 2.25, "Zn41–O223": 1.92, "Zn53–O139": 2.07, "Si161–F246": 1.6, "Si161–F247": 1.58}, "broken_bonds_angstrom": {"Zn41–O61": 2.52, "Zn41–O139": 3.35, "Zn53–O68": 2.41, "Si161–O223": 3.11}}, {"eV_higher": 1.24, "net_spin_moment_mu_B": 0, "new_bonds_angstrom": {"In22–F247": 2.24, "In31–O227": 2.28, "In31–F247": 2.14, "Si161–F246": 1.62}}]}}, "charges_tried_and_not_held_with_the_passivant": {"r²SCAN": {"+4": "a hole lay in the stack's own filled states, wholly or in part", "+3": "a hole lay in the stack's own filled states, wholly or in part", "+2": "a hole lay in the stack's own filled states, wholly or in part", "+1": "a hole lay in the stack's own filled states, wholly or in part"}}, "run_times": ["r²SCAN relaxation in our DFT code, 50 runs (244 to 246 atoms): 64 to 1,733 s each on 16 vCPUs (AMD EPYC, Intel Xeon).", "search of the defect's forms with the learned potential PET-MAD, 6 runs (244 to 246 atoms): 239 to 907 s each on 16 vCPUs (AMD EPYC, Intel Xeon).", "r²SCAN single point with a search for lower states in our DFT code, 7 runs (244 to 246 atoms): 119 to 246 s each on 16 vCPUs (AMD EPYC).", "r²SCAN rough single points on the proposed forms in our DFT code, 15 runs (244 to 246 atoms): 35 to 225 s each on 16 vCPUs (AMD EPYC, Intel Xeon).", "relaxations with a learned potential, and not DFT, 12 runs (244 to 246 atoms): 7 to 22 s each on one shared H100.", "HSE06 relaxation in our DFT code (245 atoms): 499 s on 16 vCPUs (AMD EPYC).", "HSE06 single point with a search for lower states in our DFT code, 5 runs (244 to 246 atoms): 36 to 54 s each on one H200.", "HSE06 relaxation in our DFT code, 7 runs (244 to 246 atoms): 22 to 36 s each on one H200.", "HSE06 relaxation in our DFT code (244 atoms): 18 s on one H100.", "HSE06 single point with a search for lower states in our DFT code, 2 runs (244 atoms): 37 to 38 s each on one H100.", "HISS single point with a search for lower states in our DFT code, 2 runs (244 atoms): 55 to 57 s each on one H100.", "HISS single point with a search for lower states in our DFT code, 3 runs (244 to 246 atoms): 55 to 61 s each on one H200.", "TASK single point with a search for lower states in our DFT code, 4 runs (244 to 245 atoms): 170 to 252 s each on 16 vCPUs (AMD EPYC)."]}